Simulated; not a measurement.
{"material": "amorphous SiO₂/largely crystalline HfO₂ with an oxide layer of 75% Sc and 25% Be", "family": "dipole layers between amorphous silica and largely crystalline hafnia", "design": {"dopant": "Be", "codopant": "Sc", "share": 75}, "added_cations_1e14_per_cm2": {"Be": 1.81, "Sc": 5.44}, "method": "Learned potentials made this structure. NEP89 quenched the two films, and PET-MAD relaxed them, and then, with every mass set to 25 u, melted the middle of the stack at 5000 K, held it at 3200 K for 4.5 ps, cooled it to 1400 K in 9 ps and then to 100 K, and relaxed it. r²SCAN at 500 eV (PAW, Γ point, dipole correction) then relaxed it for up to 12 steps, towards 0.12 eV/Å. Atoms tagged 0 stayed where the potentials put them, and those tagged 2 moved as one body. The undoped stacks' and crystalline oxides' values were calculated beforehand in the DFT code, with the same PAW files. A threshold shift is the vacuum step of a blank, which is the same stack with a layer of HfO₂, less this stack's.", "check_against_measurements": "This method missed its check: for six elements, differences between mean shifts were 0.32 V off, where 0.25 was allowed and predicting no change gives 0.44. That supports a large change's direction, and not its size. The other quantities are unchecked. No measured shift was compared for Be. Measured with Sc alone, in other stacks: −0.05 V for a whole film of its oxide, with fixed charge taken out (Adachi et al., ECS Transactions 11(4), 157, 2007).", "limits": "There is no silicon channel, gate metal or fixed charge, and the layer was put at the interface by hand. The potentials have no explicit long-range electrostatics. PET-MAD's energies favour large dipoles more than r²SCAN's do, so it probably exaggerates differences between layers. The slab's free faces can set its gap. The melt's height is fixed by an assumed volume for each oxide, which the added thickness mostly repeats.", "note": "This is one small glass. Its step scatters from glass to glass by 0.6 to 1.2 V, depending on the layer, so only the mean of many is a prediction. A state's shares are as the DFT code divides it among the atoms, and another division would give other shares.", "zero_of_the_shifts": "The blank only adds HfO₂ to HfO₂, which should shift nothing, yet its vacuum step lies 0.26 ± 0.05 V from that of the stack with no layer, for an unknown cause. So the zero of these shifts is unsure by about that much, and those from the blank were mostly more negative than the measured ones. This layer's mean shift is negative from the blank and positive from the stack with no layer, so the calculation doesn't show which way it moves a threshold.", "threshold_shift_of_all_cells_V": {"mean": -0.103, "standard_error": 0.061, "cells": 128, "mean_from_the_stack_with_no_layer": 0.162}, "r2SCAN": {"vacuum_step_hafnia_less_silica_eV": -1.794, "slab_gap_eV": 3.812, "highest_filled_state_shares": {"O": 0.94, "Si": 0.03, "Hf": 0.0, "Sc": 0.0, "Be": 0.02}, "lowest_empty_state_shares": {"O": 0.39, "Si": 0.0, "Hf": 0.57, "Sc": 0.04, "Be": 0.0}, "threshold_shift_V": 1.027, "largest_force_left_eV_per_angstrom": 0.052, "dopants": {"Be": {"effective_coordination_number": 3.15, "oxygen_bond_angstrom": 1.552, "share_of_its_oxygens_on_Si": 0.86, "share_of_its_oxygens_on_Hf": 0.57}, "Sc": {"effective_coordination_number": 4.84, "oxygen_bond_angstrom": 2.09, "share_of_its_oxygens_on_Si": 0.48, "share_of_its_oxygens_on_Hf": 0.63}}, "Si_O_Si_bridges": 38, "oxygens_on_one_Si": 19, "O_O_bonds": 0}, "structure_from_the_learned_potentials": {"cell_angstrom": [10.5, 10.5, 29.0], "elements": "O Si Si O O Si Si O O Si O O O O O O Si Si O O O O O Si O O O O O Si O O Si Si Si O O O O O Si O Si O O Si O Si O O O O O O Si Si Si O Si O Si O O O O O Si Si Si O O O O O Hf O O O O O Hf O Hf O Hf O O O O Hf O O O O O Hf O Hf Hf O Hf O O Hf Hf O O O O Hf O O Hf O O Hf Hf O Hf Hf O Hf Hf O O O Hf O O O O Hf O Hf O O Hf Hf O O O O O O O O O Sc Sc Sc O Sc O O O O O Sc Sc O Be O Be", "tags": "1000100101101101111100110000111110100111001011001001100111001011001001112222122121212212112222211222212112121122122112121111112121122112221111111111111111111111111", "positions_angstrom": [[1.249, 3.491, 11.103], [0.858, 0.258, 6.847], [0.683, 7.931, 6.499], [0.767, 7.976, 8.129], [5.037, 2.687, 11.874], [5.648, 7.048, 6.753], [1.409, 3.101, 6.912], [0.964, 0.49, 14.779], [6.904, 7.275, 5.701], [5.326, 2.113, 13.356], [0.372, 5.478, 12.812], [8.52, 2.298, 8.374], [6.932, 2.21, 13.718], [4.974, 0.54, 13.618], [2.857, 6.079, 8.218], [0.801, 1.11, 10.621], [1.574, 4.821, 11.972], [4.589, 2.672, 10.299], [9.538, 1.796, 15.981], [1.882, 9.121, 10.504], [10.346, 3.455, 6.654], [1.143, 9.414, 5.965], [4.361, 2.926, 14.418], [0.231, 1.887, 14.8], [4.306, 6.373, 6.097], [8.108, 4.556, 7.153], [7.948, 8.412, 7.786], [8.141, 2.042, 5.901], [7.938, 9.757, 11.805], [7.348, 2.431, 9.544], [8.272, 5.1, 11.984], [2.167, 5.792, 10.798], [5.326, 7.025, 11.916], [8.178, 8.204, 6.165], [6.656, 9.0, 11.243], [1.36, 10.481, 8.37], [1.685, 6.778, 5.971], [3.23, 1.83, 10.154], [6.326, 9.477, 9.764], [2.562, 0.336, 12.399], [8.206, 0.493, 6.455], [6.148, 6.028, 7.902], [10.393, 6.902, 16.32], [6.993, 0.261, 7.55], [2.723, 4.435, 13.096], [1.381, 10.349, 11.499], [1.627, 2.932, 8.499], [8.802, 3.104, 6.978], [9.889, 9.405, 9.724], [5.395, 8.51, 7.483], [6.852, 3.969, 9.404], [8.027, 1.986, 10.926], [4.523, 6.569, 10.593], [9.749, 0.4, 6.969], [2.838, 5.842, 6.624], [1.693, 2.342, 10.038], [8.381, 6.367, 11.045], [6.925, 7.294, 11.224], [6.639, 9.308, 8.218], [1.596, 1.596, 6.279], [2.972, 3.773, 14.547], [2.412, 4.269, 6.339], [5.275, 8.699, 12.066], [5.784, 1.862, 9.516], [9.667, 7.594, 5.975], [8.064, 9.692, 5.46], [3.41, 5.643, 9.76], [0.899, 9.18, 9.22], [7.376, 5.182, 8.47], [8.374, 6.052, 9.45], [1.465, 3.054, 15.025], [4.12, 4.169, 9.766], [4.572, 6.537, 21.729], [4.242, 8.286, 23.54], [3.093, 10.037, 23.114], [7.05, 4.787, 23.493], [1.146, 4.788, 19.8], [9.495, 8.29, 23.537], [7.093, 10.04, 21.534], [8.942, 9.66, 14.38], [0.429, 1.287, 22.007], [8.508, 6.832, 14.111], [5.686, 4.786, 22.015], [3.661, 6.11, 18.705], [3.096, 3.036, 23.111], [1.798, 4.792, 23.49], [5.842, 1.329, 19.758], [7.099, 6.531, 21.532], [6.396, 8.419, 15.5], [1.909, 2.852, 19.451], [4.569, 3.037, 21.721], [4.568, 10.04, 21.729], [9.82, 6.54, 21.724], [1.797, 1.287, 23.48], [9.494, 4.792, 23.54], [1.777, 9.962, 19.403], [3.589, 0.709, 16.418], [8.349, 6.537, 23.117], [5.684, 1.289, 22.018], [9.492, 1.283, 23.535], [8.347, 3.038, 23.122], [3.389, 9.344, 14.403], [1.844, 3.041, 21.527], [7.131, 2.872, 19.376], [4.865, 4.71, 17.896], [7.099, 3.037, 21.536], [8.42, 2.938, 17.829], [9.82, 3.041, 21.732], [0.548, 1.257, 19.875], [9.796, 1.303, 18.162], [9.813, 10.037, 21.719], [7.053, 8.287, 23.486], [4.933, 9.943, 15.588], [1.844, 10.034, 21.527], [1.848, 6.536, 21.527], [9.899, 8.159, 13.569], [8.035, 9.369, 16.079], [4.238, 1.291, 23.54], [4.749, 7.913, 18.201], [3.096, 6.536, 23.115], [3.12, 4.7, 15.876], [7.505, 2.589, 15.963], [1.821, 6.692, 19.414], [3.112, 8.457, 19.319], [3.707, 8.598, 16.702], [9.802, 2.463, 13.571], [0.434, 4.791, 22.013], [3.054, 1.052, 19.401], [1.8, 8.289, 23.484], [0.963, 6.514, 17.528], [0.618, 8.277, 19.896], [8.347, 10.036, 23.116], [7.05, 1.291, 23.495], [7.01, 10.131, 19.376], [6.025, 8.388, 19.809], [4.24, 4.783, 23.534], [0.433, 8.29, 22.009], [5.682, 8.288, 22.015], [8.469, 10.129, 17.917], [9.028, 7.65, 16.723], [5.695, 6.299, 16.996], [0.843, 10.314, 17.653], [7.519, 4.445, 15.18], [5.908, 4.516, 19.618], [9.406, 7.541, 11.55], [10.295, 5.378, 15.677], [8.4, 1.284, 19.724], [1.998, 9.717, 15.86], [8.426, 1.242, 12.609], [9.184, 4.85, 13.733], [0.634, 7.922, 15.212], [1.265, 4.453, 16.719], [0.032, 9.725, 12.261], [3.413, 3.329, 18.25], [5.949, 2.897, 17.424], [6.831, 0.619, 15.844], [5.591, 9.96, 17.857], [6.626, 6.367, 15.017], [4.437, 1.396, 18.026], [5.47, 6.302, 13.316], [3.629, 10.29, 13.244], [0.698, 2.874, 17.846], [9.446, 9.143, 11.103]]}, "structure_after_r2SCAN": {"cell_angstrom": [10.5, 10.5, 29.0], "elements": "O Si Si O O Si Si O O Si O O O O O O Si Si O O O O O Si O O O O O Si O O Si Si Si O O O O O Si O Si O O Si O Si O O O O O O Si Si Si O Si O Si O O O O O Si Si Si O O O O O Hf O O O O O Hf O Hf O Hf O O O O Hf O O O O O Hf O Hf Hf O Hf O O Hf Hf O O O O Hf O O Hf O O Hf Hf O Hf Hf O Hf Hf O O O Hf O O O O Hf O Hf O O Hf Hf O O O O O O O O O Sc Sc Sc O Sc O O O O O Sc Sc O Be O Be", "tags": "1000100101101101111100110000111110100111001011001001100111001011001001112222122121212212112222211222212112121122122112121111112121122112221111111111111111111111111", "positions_angstrom": [[1.234, 3.532, 11.072], [0.858, 0.258, 6.847], [0.683, 7.931, 6.499], [0.767, 7.976, 8.129], [5.102, 2.684, 11.771], [5.648, 7.048, 6.753], [1.409, 3.101, 6.912], [1.043, 0.389, 14.625], [6.904, 7.275, 5.701], [5.396, 2.043, 13.218], [0.438, 5.562, 12.781], [8.52, 2.298, 8.374], [6.997, 2.12, 13.598], [5.047, 0.464, 13.424], [2.857, 6.079, 8.218], [0.784, 1.132, 10.636], [1.612, 4.848, 11.94], [4.584, 2.666, 10.22], [9.605, 1.665, 15.82], [1.897, 9.127, 10.49], [10.346, 3.455, 6.654], [1.143, 9.414, 5.965], [4.427, 2.831, 14.295], [0.312, 1.784, 14.665], [4.306, 6.373, 6.097], [8.108, 4.556, 7.153], [7.948, 8.412, 7.786], [8.141, 2.042, 5.901], [7.976, 9.678, 11.787], [7.316, 2.414, 9.498], [8.37, 5.017, 11.872], [2.219, 5.823, 10.788], [5.377, 6.942, 11.849], [8.178, 8.204, 6.165], [6.69, 8.935, 11.221], [1.36, 10.481, 8.37], [1.685, 6.778, 5.971], [3.216, 1.834, 10.147], [6.338, 9.461, 9.768], [2.588, 0.366, 12.343], [8.206, 0.493, 6.455], [6.148, 6.028, 7.902], [10.464, 6.749, 16.18], [6.993, 0.261, 7.55], [2.763, 4.4, 13.031], [1.387, 10.356, 11.48], [1.627, 2.932, 8.499], [8.802, 3.104, 6.978], [9.892, 9.431, 9.71], [5.395, 8.51, 7.483], [6.852, 3.969, 9.404], [7.964, 1.895, 10.868], [4.581, 6.544, 10.51], [9.749, 0.4, 6.969], [2.838, 5.842, 6.624], [1.682, 2.356, 10.036], [8.438, 6.314, 10.976], [6.979, 7.229, 11.177], [6.639, 9.308, 8.218], [1.596, 1.596, 6.279], [3.042, 3.677, 14.442], [2.412, 4.269, 6.339], [5.32, 8.606, 12.044], [5.753, 1.864, 9.398], [9.667, 7.594, 5.975], [8.064, 9.692, 5.46], [3.433, 5.637, 9.725], [0.899, 9.18, 9.22], [7.376, 5.182, 8.47], [8.42, 6.043, 9.382], [1.547, 2.944, 14.905], [4.11, 4.156, 9.702], [4.616, 6.354, 21.53], [4.286, 8.103, 23.341], [3.137, 9.854, 22.915], [7.095, 4.604, 23.295], [1.216, 4.607, 19.589], [9.539, 8.107, 23.338], [7.137, 9.857, 21.336], [9.067, 9.474, 14.299], [0.474, 1.104, 21.809], [8.574, 6.709, 13.997], [5.73, 4.603, 21.817], [3.728, 5.953, 18.525], [3.14, 2.853, 22.913], [1.842, 4.609, 23.291], [5.884, 1.153, 19.561], [7.143, 6.348, 21.334], [6.458, 8.263, 15.312], [1.966, 2.658, 19.261], [4.613, 2.854, 21.522], [4.612, 9.856, 21.531], [9.865, 6.357, 21.526], [1.841, 1.104, 23.281], [9.538, 4.609, 23.342], [1.815, 9.779, 19.204], [3.678, 0.56, 16.208], [8.393, 6.354, 22.918], [5.728, 1.106, 21.82], [9.536, 1.1, 23.337], [8.392, 2.855, 22.924], [3.46, 9.227, 14.19], [1.888, 2.858, 21.329], [7.172, 2.709, 19.19], [4.907, 4.556, 17.713], [7.144, 2.854, 21.337], [8.479, 2.786, 17.668], [9.864, 2.858, 21.533], [0.59, 1.074, 19.686], [9.84, 1.136, 17.987], [9.858, 9.854, 21.52], [7.097, 8.104, 23.287], [5.016, 9.79, 15.366], [1.888, 9.851, 21.328], [1.892, 6.353, 21.329], [10.013, 7.975, 13.443], [8.096, 9.189, 15.931], [4.282, 1.108, 23.341], [4.804, 7.76, 17.986], [3.14, 6.353, 22.916], [3.205, 4.576, 15.788], [7.567, 2.44, 15.798], [1.895, 6.527, 19.238], [3.159, 8.295, 19.098], [3.769, 8.457, 16.49], [9.884, 2.402, 13.451], [0.479, 4.608, 21.814], [3.099, 0.862, 19.177], [1.845, 8.106, 23.286], [1.034, 6.356, 17.378], [0.669, 8.1, 19.707], [8.392, 9.853, 22.917], [7.094, 1.108, 23.296], [7.063, 9.959, 19.184], [6.059, 8.223, 19.613], [4.285, 4.6, 23.336], [0.478, 8.107, 21.81], [5.726, 8.105, 21.817], [8.544, 9.954, 17.759], [9.096, 7.483, 16.59], [5.757, 6.145, 16.822], [0.904, 10.15, 17.458], [7.616, 4.31, 15.027], [5.935, 4.338, 19.447], [9.461, 7.492, 11.443], [10.356, 5.22, 15.554], [8.439, 1.123, 19.548], [2.078, 9.583, 15.678], [8.515, 1.151, 12.496], [9.249, 4.724, 13.633], [0.736, 7.751, 15.092], [1.331, 4.314, 16.616], [0.054, 9.685, 12.22], [3.472, 3.16, 18.083], [6.008, 2.747, 17.234], [6.915, 0.468, 15.66], [5.678, 9.786, 17.642], [6.703, 6.216, 14.884], [4.5, 1.236, 17.829], [5.524, 6.16, 13.209], [3.686, 10.236, 13.085], [0.756, 2.695, 17.671], [9.468, 9.107, 11.078]]}, "run_times": ["melt and quench of 2 cells with the learned potential PET-MAD, 64 runs (163 atoms): 2,626 to 5,977 s each on 4 vCPUs (AMD EPYC, Intel Xeon).", "r²SCAN relaxation, 128 runs (163 atoms): 97 to 1,027 s each on 16 vCPUs (AMD EPYC, Intel Xeon).", "HSE06 single point, 4 runs (163 atoms): 608 to 987 s each on 16 vCPUs (AMD EPYC, Intel Xeon)."]}